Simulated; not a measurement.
{"formula": "AlVO4", "space_group": "I-4", "property": "relaxed structure and formation energy", "method": {"name": "r²SCAN", "program": "dft", "known_error": "On oxides and halides in our tests, it missed measured formation enthalpies by 0.07 eV per atom and volumes by 1% on average. Its competing phases and elements may have used any of our builds. Put on one zero, their energies agreed within 0.13 meV per atom in nine of ten, but about one magnetic run in fifty ended in another state."}, "notes": ["The hull is built from a list of measured and predicted phases of these elements, in the same method. Most of those were relaxed by a learned potential and then loosely by DFT, which in a few left the potential's cell as it was.", "In our tests the cohesive energies of 22 transition metals missed by 0.4 eV per atom on average, and a compound carries its elements' errors in proportion.", "The formation energy is relative to fcc Al, bcc V and O₂ molecules.", "In our tests on thirteen oxides of pentavalent V, the gap in r²SCAN was from 13% narrower than the measured one to 30% wider, and more often wider."], "values": {"formation_energy_eV_per_atom": -2.818, "energy_above_hull_meV_per_atom": 40, "cohesive_energy_eV_per_atom": 6.09, "band_gap_eV": 3.83, "gap_is_direct": false, "least_direct_gap_eV": 3.96, "density_g_per_cm3": 1.93, "volume_Å3_per_atom": 20.35, "magnetic_order": "none", "dimensions_of_bonding": 3, "is_polar": false, "nearest_neighbours_Å": {"V–O": 1.7, "Al–O": 1.75}, "neighbours": {"Al": "4 O at 1.75 Å [AlO₄ tetrahedron]", "V": "4 O at 1.70 Å [VO₄ tetrahedron]", "O": "1 V at 1.70 Å and 1 Al at 1.75 Å (V–O–Al 164°)"}, "shortest_distances_of_other_pairs_Å": {"Al–V": 3.41}, "lowest_mixture_of_other_formulas": [{"formula": "V2O5", "space_group": "P4/n", "share_of_atoms": 0.583, "formation_energy_eV_per_atom": -2.478, "structure_is_from": "our own calculations"}, {"formula": "Al2O3", "space_group": "R-3c", "share_of_atoms": 0.417, "formation_energy_eV_per_atom": -3.308, "structure_is_from": "the Materials Project"}], "energy_above_that_mixture_meV_per_atom": 6}, "structure": {"cell": {"a": 5.547, "c": 7.937}, "sites": [["Al", "2a", 0, 0, 0], ["V", "2c", 0, 0.5, 0.25], ["O", "8g", 0.0439, 0.2536, 0.1267]], "relaxed_in": "r²SCAN", "before_relaxation": {"source": "a calculated one from the Alexandria database", "space_group": "I-4", "cell": {"a": 5.621, "c": 8.064}, "sites": [["Al", "2a", 0, 0, 0], ["V", "2c", 0, 0.5, 0.25], ["O", "8g", 0.0408, 0.252, 0.1261]]}}, "notes_on_the_results": {"notes": ["DFT reaches this structure both by itself and after a learned potential has taken the relaxation's first steps. No distortion of lower symmetry was looked for, except any that an order of spins or orbitals brings, so the crystal may be unstable against one.", "Through its 4 O, Al shares corners with 4 V. Through its 4 O, V shares corners with 4 Al.", "The crystal lies 40 meV per atom above another structure of this formula, one from the Materials Project in space group P-1. That structure has a formation energy of −2.858 eV per atom and 11.8 Å³ per atom, and is listed with 36 atoms in its primitive cell. On its own mesh of k-points, that structure's gap is 3.5 eV in r²SCAN. The Materials Project or the COD lists a sample in that space group.", "The V₂O₅ in the mixture lies 12 meV per atom below a measured form, which is in space group Pmmn (COD 2020756).", "No moments survive from a start with parallel spins.", "The band gap is indirect, from Γ to the zone-boundary point k = (0, 0, 1). The least direct gap lies at Γ. Here k is in the reciprocal axes of the conventional cell."]}, "run_times": {"relaxation_and_ground_state": ["The learned potential PET-OMat, first guess at the structure, which DFT may not use (6 atoms): 16 s on 4 vCPUs (AMD EPYC).", "r²SCAN single point, 3 runs (6 atoms): from 7 s (4×4×4 k-mesh, spin-polarised) to 7 s (300 k-points) on 4 vCPUs (AMD EPYC), summing to 21 s.", "r²SCAN relaxation, 2 runs (6 atoms, 4×4×4 k-mesh): 6 s (5 steps) and 18 s (13 steps) on 4 vCPUs (AMD EPYC).", "r²SCAN single point with band energies, 2 runs (6 atoms, 4×4×4 k-mesh): 6 s (bands at 21 k-points) and 7 s (bands at 80 k-points) on 4 vCPUs (AMD EPYC).", "Together these used 4.9 vCPU-minutes."]}}